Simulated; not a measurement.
{"formula": "Rb2NiPt2O6", "space_group": "C2/m", "property": "magnetic ordering temperature, exchange couplings and magnons", "method": {"name": "r²SCAN+U (U = 2.4 eV on Ni) fit to collinear orders' energies, with a classical Monte Carlo", "program": "The DFT code and UppASD 6.0.2", "known_error": "On oxides and fluorides with a U it was mostly too low, and came within a quarter of the measured ordering temperature for 7 of 9 in our first test but only 1 of 11 in a second, where it gave 0.1 to 2 times the measured one, and it was far too high for a ferromagnetic iodide."}, "notes": ["These values belong to the calculated collinear order, which may well not be the real one, and another order would have others.", "The couplings are from the energies of collinear orders, with the relaxed crystal held. 10 runs were made, in cells of up to 22 atoms. The k-meshes have 30 to 45 points.", "The model leaves out anisotropy, which can hold a collinear order against a small gain.", "The Curie–Weiss temperature is much rougher than an ordering temperature, and can have the wrong sign where couplings compete.", "A coupling's neighbours are the number of such pairs that an atom of its first site has, on average.", "With the same couplings, quantum spins S would have mean-field and Curie–Weiss temperatures (S + 1)/S times as large as these classical ones.", "With a U the couplings and magnons may still be too strong. Classical spins order too low, which can hide that in the temperature.", "The values leave out spin–orbit coupling.", "The remaining notes are on the crystal's structure and ground state.", "In our tests on oxides of divalent Mn or Ni, the gap in r²SCAN with a U was mostly too narrow, by up to 1.8 eV.", "r²SCAN+U can choose the wrong magnetic order, or give one to a crystal that really has none."], "caution": "Some of these results are doubtful; see the notes after them.", "structure": {"cell": {"a": 5.425, "b": 9.421, "c": 6.506, "beta": 105.4}, "sites": [["Rb", "4g", 0, 0.1652, 0], ["Ni", "2c", 0, 0, 0.5], ["Pt", "4h", 0, 0.3338, 0.5], ["O", "4i", 0.2915, 0, 0.3421], ["O", "8j", 0.2198, 0.17, 0.6563]], "relaxed_in": "r²SCAN+U (U = 2.4 eV on Ni)", "starting_structure": "a guess, made by putting other elements into another crystal's structure, and relaxing or resizing it with learned potentials"}, "values": {"curie_temperature_K": null, "mean_field_temperature_K": null, "curie_weiss_temperature_K": -1.5, "model_keeps_the_order": false, "magnon_bandwidth_meV": null, "mean_spins_with_what_they_induce_μB": {"Ni": 2.0}, "chief_couplings": [{"pair": "Ni–Ni", "distance_Å": 5.43, "neighbours": 2, "J_meV": -0.07}, {"pair": "Ni–Ni", "distance_Å": 5.43, "neighbours": 4, "J_meV": -0.05}, {"pair": "Ni–Ni", "distance_Å": 6.51, "neighbours": 2, "J_meV": 0.0}, {"pair": "Ni–Ni", "distance_Å": 7.28, "neighbours": 2, "J_meV": -0.01}, {"pair": "Ni–Ni", "distance_Å": 7.91, "neighbours": 4, "J_meV": 0.0}]}, "ground_state": {"method": "r²SCAN+U", "program": "dft", "energy_above_hull_meV_per_atom": 0, "magnetic_order": "ferromagnetic", "kind_of_order_is_decided_in_this_method": false}, "notes_on_the_results": {"notes": ["They are fitted to E = −Σ J e·e over pairs of unit vectors, so a positive J favours parallel spins. There are 5 couplings, out to 7.9 Å, which take in those of longer bonds. They have as many terms as there are energies, so nothing tests the fit. One of the orders lies 0.28 meV per spin below the calculated order.", "All of one atom's couplings add up to: Ni −0.38 meV.", "Cooled in UppASD, the model ends in a spiral with a period of about 8.6 Å, 0.30 meV per spin below this order. In that state the Ni–Ni pairs at 5.43 Å that are parallel in this order have a mean cosine of −0.48, and the Ni–Ni pairs at 7.28 Å that are parallel in this order have a mean cosine of −0.87.", "In a classical Monte Carlo (UppASD) the cooled state orders at 0.41 K, against 0.80 K in mean field. Since that state isn't the collinear order that was calculated, neither of its temperatures is given as a value.", "The remaining notes are on the crystal's structure and ground state.", "The magnetic order is undecided, since the lowest states are too close to rank with confidence.", "The gap depends on the order: in r²SCAN+U and on the same k-points, another state, with opposed spins and no net moment, has a gap that is 0.05 eV wider."]}, "run_times": {"this_property": ["r²SCAN+U single point, 6 runs (22 atoms, spin-polarised): from 42 s to 56 s (both of those: 32 k-points) on 4 vCPUs (Intel Xeon), summing to 4.9 min.", "r²SCAN+U single point, 4 runs (22 atoms, spin-polarised): from 14 s (36 k-points) to 24 s (45 k-points) on 16 vCPUs (Intel Xeon), summing to 74 s.", "UppASD, classical Heisenberg Monte Carlo temperature scan with the model's ground state (1 spin and 7 couplings per cell, supercells of some thousands of spins): 44 s on 16 vCPUs (AMD EPYC).", "Together these used 51 vCPU-minutes."]}}